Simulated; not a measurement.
{"molecule": "PtMe3", "what": "The cross section and rate for the ionisation of trimethylplatinum by electrons, with its polarisability, in the gas", "formula": "C3H9Pt", "ligands": {"Me": "methyl"}, "about": "Each species is calculated as one molecule in vacuum, in its lowest form found. Molecules are chosen to fill series, and some have never been made.", "series": ["The ions of MMe3, in the gas", "The ions of PtX3, in the gas", "The ions of PtMeₙ, in the gas"], "method": {"structure": "The lowest form found of the neutral, a doublet, from starts that the learned potential OrbMol-v2 proposed. It was relaxed in ωB97X-D3(BJ), in PySCF.", "cross_section": "The binary-encounter-Bethe (BEB) model of Kim and Rudd (Phys. Rev. A 50, 3954), a formula with no fitted constant, on the binding and kinetic energies of Hartree–Fock orbitals from PySCF 2.15.1. Those are in def2-TZVP. The level with the largest share (94%) of the orbital that ωB97X-D3(BJ)'s ion lacks is moved to ωB97M-V's vertical ionisation energy, as is any that lies above that, and the others keep Hartree–Fock's energies, which are often too deep. The rates depend strongly on those levels, so they're rougher than the peak. It's the total over all the ions that a collision gives, but leaves out excitation followed by autoionisation. Orbitals of like energies are listed together. Atoms beyond Ne have that basis uncontracted, and SBKJC core potentials, after Huo and Kim (Chem. Phys. Lett. 319, 576). Ionisation from those cores is left out.", "on_G₀W₀'s_levels": "The same sum, on ωB97X-D3(BJ)'s orbitals in that basis, with their binding energies from PySCF's G₀W₀ (density-fitted, by analytic continuation), and with no level moved. Each estimates a band of the photoelectron spectrum, without spin–orbit coupling, though beyond about 20 eV a real band often breaks up into satellites. Levels that DFT puts deeper than 40 eV only keep DFT's energies, and are marked so. A level's make-up is Löwdin's, in the free atoms' orbitals. Each spin has levels of its own, which only roughly stand for the ion's multiplets.", "dipole_and_polarisability": "ωB97M-V without its VV10 term, in PySCF, with all electrons in x2c-TZVPPall and diffuse functions. The polarisability is the electronic part alone, from the dipole in small static fields."}, "checks_against_measurements": ["On 1 measured peak cross section of a transition metal's compound, BEB on Hartree–Fock's levels is off by 0.30 Å² (2.0%), but that is too few to judge. BEB on G₀W₀'s levels is off by 9.7%.", "The rates, and the cross sections away from the peak, aren't checked.", "On 23 measured first photoelectron bands of transition metals' compounds (mostly closed shells), G₀W₀ is off by a mean of 0.25 eV (2.6%) and at most 0.7 eV, which passes the limit of 5% that was set beforehand. Their deeper levels aren't checked.", "On 16 measured polarisabilities (of hydrides, halides, three metallocenes and OsO4), ωB97M-V is off by a mean of 0.31 Å³ (3.6%), which passes the limit of 6% that was set beforehand, as do its trends. It had no case like this one, so this counts as unchecked."], "vertical_ionisation_energy_eV": {"ωB97M-V": 7.55, "PBE0-D3(BJ)": 7.47, "r²SCAN-D4": 7.37, "B2GP-PLYP-D3(BJ)": 7.34, "CCSD(T)": 7.38}, "Hartree–Fock_orbitals_[binding_eV,kinetic_eV,electrons]": [[8.5, 39.8, 1, "moved to the ionisation energy"], [10.2, 40.6, 1], [10.6, 41.9, 2], [11.5, 59.4, 2], [11.9, 58.8, 2], [12.8, 42.1, 1], [13.1, 46.7, 3], [13.8, 36.9, 1], [14.6, 26.8, 4], [14.7, 26.2, 1], [15.1, 30.7, 2], [15.5, 34.7, 1], [15.8, 29.2, 2], [16.4, 31.7, 2], [24.5, 33.7, 3], [24.9, 35.0, 1], [25.4, 33.1, 2], [70.5, 64.0, 3], [71.9, 63.9, 3], [121.3, 49.1, 2], [305.2, 436.0, 6]], "BEB_cross_section_Å²": {"8 eV": 0.0488, "10 eV": 0.278, "12 eV": 0.754, "15 eV": 2.15, "20 eV": 5.62, "30 eV": 10.4, "50 eV": 14.3, "70 eV": 15.2, "100 eV": 14.8, "200 eV": 11.8, "500 eV": 6.98, "1000 eV": 4.24}, "its_peak": {"eV": 74, "Å²": 15.2}, "BEB_rate_coefficient_for_Maxwellian_electrons_m³_per_s": {"kT = 2 eV": {"value": 4.9e-16, "with_the_methods'_highest_and_lowest_ionisation_energies": [4.9e-16, 5.3e-16]}, "kT = 3 eV": {"value": 3.4e-15, "with_the_methods'_highest_and_lowest_ionisation_energies": [3.4e-15, 3.5e-15]}, "kT = 5 eV": {"value": 2.1e-14, "with_the_methods'_highest_and_lowest_ionisation_energies": [2.1e-14, 2.1e-14]}, "kT = 10 eV": {"value": 1.1e-13, "with_the_methods'_highest_and_lowest_ionisation_energies": [1.1e-13, 1.1e-13]}}, "on_G₀W₀'s_levels": {"G₀W₀_levels_[binding_eV,kinetic_eV,electrons,make-up]": [[7.5, 44.6, 1, "60% C 2p, 28% Pt 5d"], [8.9, 47.4, 1, "63% Pt 5d"], [9.2, 49.1, 1, "67% Pt 5d"], [9.3, 60.1, 2, "84% Pt 5d"], [9.6, 60.1, 2, "83% Pt 5d"], [10.2, 45.5, 1, "46% C 2p, 45% Pt 5d"], [11.1, 48.7, 1, "51% Pt 5d, 36% C 2p"], [11.6, 36.0, 1, "56% C 2p, 23% Pt 5d"], [12.1, 39.8, 1, "53% C 2p, 32% Pt 5d"], [12.2, 45.7, 1, "49% Pt 5d, 41% C 2p"], [12.6, 38.7, 1, "50% C 2p, 32% Pt 5d"], [13.7, 27.4, 4, "58% C 2p, 38% H 1s"], [13.8, 28.2, 2, "54% C 2p, 33% H 1s"], [14.0, 30.3, 2, "52% C 2p, 29% H 1s"], [14.6, 27.9, 3, "54% C 2p, 30% H 1s"], [14.9, 29.3, 1, "51% C 2p, 26% H 1s"], [21.7, 35.2, 4, "53% C 2s, 40% H 1s"], [22.4, 33.7, 2, "52% C 2s, 38% H 1s"], [63.2, 64.4, 6, "99% Pt 5p", "DFT's"], [109.0, 50.2, 2, "97% Pt 5s", "DFT's"], [279.5, 435.6, 6, "99% C 1s", "DFT's"]], "BEB_cross_section_Å²": {"8 eV": 0.0544, "10 eV": 0.495, "12 eV": 1.51, "15 eV": 3.68, "20 eV": 7.86, "30 eV": 13.3, "50 eV": 17.4, "70 eV": 18.0, "100 eV": 17.4, "200 eV": 13.7, "500 eV": 8.0, "1000 eV": 4.84}, "its_peak": {"eV": 70, "Å²": 18.0}, "BEB_rate_coefficient_for_Maxwellian_electrons_m³_per_s": {"kT = 2 eV": 8.1e-16, "kT = 3 eV": 5.4e-15, "kT = 5 eV": 3e-14, "kT = 10 eV": 1.4e-13}, "agreement": "Its first level, at 7.47 eV, is 1% below ωB97M-V's vertical ionisation energy without its spin–orbit shift. Its peak is 19% above that on Hartree–Fock's levels, and its rate at kT = 3 eV is 59% above theirs."}, "in_ωB97M-V": {"dipole_moment_D": 0.21, "mean_polarisability_Å³": 12.7}, "atoms_in_ωB97X-D3(BJ)_Å": "Pt 0.000 0.000 0.000; C -1.215 1.273 1.070; H -0.821 1.301 2.103; H -1.231 2.292 0.655; H -2.241 0.865 1.087; C 1.536 1.254 -0.125; H 1.284 2.056 -0.836; H 1.733 1.684 0.870; H 2.422 0.704 -0.479; C 0.284 -0.855 -1.851; H 1.164 -1.518 -1.769; H 0.460 -0.108 -2.640; H -0.601 -1.462 -2.109", "run_times": ["ωB97X-D3(BJ) relaxations of a neutral species, with its vibrations, and its single points in four functionals and with spin–orbit coupling, and its ions at that structure, its Hartree–Fock orbitals and its dipole in small fields, in PySCF (13 atoms): 1,251 s on 8 vCPUs (Intel Xeon).", "ωB97X-D3(BJ) single points of a neutral and its cation, with the neutral's Hartree–Fock orbitals and G0W0 levels, in PySCF (13 atoms): 65 s on 4 vCPUs (AMD EPYC)."]}